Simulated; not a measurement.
{"formula": "ScAl7N8", "space_group": "Cm", "property": "a dopant's or impurity's charge states, levels and formation energy", "of": {"defect": "interstitial Ag"}, "series": ["Guests between the atoms in ScAl7N8 (Cm)", "Ag between the atoms in different crystals"], "results": {"r²SCAN": {"method": {"name": "r²SCAN supercell at one k-point, searched from several starting structures in PBEsol, corrected for its size, and set against HSE06's band edges, with the energies of the states that are stable or nearly so from a larger supercell of 128 atoms", "program": "VASP 6.6.1 for the supercells and the alignment of the band edges, and our DFT code for the host's permittivities, gap in HSE06 and competing phases, with our own scripts for the search, the relaxations and the size correction", "known_error": "As it's run here, against 10 measured levels of interstitials (all in Si or Ge), this method was 0.08 eV off on average, or 7% of the gap (18% at worst), where guessing mid-gap is 27% off. Any that it didn't find in the gap (2) count as at its edge. That passed our mark. As it's run here, against 33 measured levels of 4d and 5d metals on a site (21 in Si or Ge), this method was 0.18 eV off on average, or 14% of the gap (35% at worst), and mostly too high, where guessing mid-gap is 26% off. Any that it didn't find in the gap (5) count as at its edge. That passed our mark. The tests of the method as it's run here weren't blind: the calculation, and our rules for which values count, were refined after results on those cases had been seen, though nothing was fitted to them. Formation energies were checked only for 8 interstitial 3d metals in Si, and were 0.43 eV (16%) from measured ones on average, and mostly too low.", "formation_energies": "They are VASP's, all lowered by 0.01 eV, which is our DFT code's difference from it on single points at a charge of +1, each with its own elements. That is because VASP's PAW files here are lighter."}, "values": {"host_band_gap_in_HSE06_eV": 5.35, "stable_charges": [3, 2, 1, -1], "further_charges_may_be_stable": true, "transition_levels": [{"charges": "+3/+2", "above_valence_band_eV": 0.2, "below_conduction_band_eV": 5.15}, {"charges": "+2/+1", "above_valence_band_eV": 0.33, "below_conduction_band_eV": 5.02}, {"charges": "+1/-1", "above_valence_band_eV": 4.57, "below_conduction_band_eV": 0.77}], "formation_energy_with_fermi_level_at_valence_band_top_eV": {"+4": 2.96, "+3": 2.64, "+2": 2.84, "+1": 3.17, "0": 7.8, "-1": 12.32, "-2": 17.81, "-3": 23.61}, "formation_energy_with_fermi_level_in_mid_gap_eV": 5.84, "growth_for_these_energies": {"favours_the_defect": "most", "chemical_potentials_from_elements_at_0_K_eV": {"Ag": 0.0}, "in_equilibrium_with": ["elemental Ag"]}, "unpaired_electrons": {"+3": 0, "+2": 1, "+1": 0, "-1": 0}, "capture_of_a_carrier": {"charge_before": -1, "captures": "hole", "zero_phonon_line_eV": 4.52, "relaxation_energy_eV": 0.86, "mean_phonon_energy_meV": 64, "huang_rhys_factor": null, "classical_barrier_to_nonradiative_capture_eV": 3.9, "emission_peak_if_radiative_eV": 3.66, "emission_width_at_300_K_eV": 0.6}}, "bader_charges": {"method": "Bader's partition of r²SCAN's density in our DFT code, on VASP's structures and spins, in units of e. They are usually much smaller than formal charges.", "by_the_cell's_charge": {"+3": {"guest": 0.62, "nearest_neighbours": [{"element": "N", "count": 2, "mean_charge": -1.99, "in_the_perfect_crystal": -2.49}]}, "+2": {"guest": 0.45, "nearest_neighbours": [{"element": "Al", "count": 1, "mean_charge": 2.5, "in_the_perfect_crystal": 2.5}, {"element": "N", "count": 2, "mean_charge": -2.05, "in_the_perfect_crystal": -2.42}]}, "+1": {"guest": 0.14, "nearest_neighbours": [{"element": "Al", "count": 1, "mean_charge": 2.49, "in_the_perfect_crystal": 2.49}, {"element": "N", "count": 3, "mean_charge": -2.19, "in_the_perfect_crystal": -2.39}]}, "−1": {"guest": -0.88, "nearest_neighbours": [{"element": "Al", "count": 2, "mean_charge": 2.44, "in_the_perfect_crystal": 2.5}, {"element": "N", "count": 2, "mean_charge": -2.26, "in_the_perfect_crystal": -2.5}]}}}, "second_code": {"method": "Our DFT code repeated the stable states in r²SCAN as single points on VASP's structures and spins, with its own PAW files and its own energies of the elements. It then searched each for a lower electronic state, with the spin free and the atoms held. The structures, the band edges, any change in a larger supercell and any hydrogen-like estimate are taken from the first calculation, so those aren't checked.", "levels_above_valence_band": {"(+3/+2)": {"VASP_eV": 0.2, "dft_eV": 0.2, "difference_as_percent_of_the_gap": 0.0}, "(+2/+1)": {"VASP_eV": 0.33, "dft_eV": 0.3, "difference_as_percent_of_the_gap": -0.5}, "(+1/−1)": {"VASP_eV": 4.57, "dft_eV": 4.57, "difference_as_percent_of_the_gap": 0.0}}, "formation_energy_from_the_elements_in_mid_gap": {"VASP_eV": 5.85, "dft_eV": 5.84, "difference_as_percent": -0.1}, "search_by_charge": {"+3": "It found no state more than 0.05 eV lower.", "+2": "It found no state more than 0.05 eV lower.", "+1": "It found no state more than 0.05 eV lower.", "−1": "It found no state more than 0.05 eV lower."}}, "g0w0": {"method": "Our DFT code ran G₀W₀ from r²SCAN, without spin–orbit coupling, on the host's own cell, with a k-mesh of 3×3×3, and on the defect's closed shells, with the supercell's 64 sites and one k-point. A closed shell's quasiparticle gives the level with the atoms held, and our own code corrects that for the cell's size, taking its charge as a point. VASP's energy of the relaxation that follows is added where an electron leaves, and subtracted where one arrives. A level that takes several electrons at once is the mean of its steps. These levels weren't converged in the cell's size or checked against measurements, and a d or f level can depend strongly on the functional from which G₀W₀ starts.", "host's_gap_eV": 5.98, "levels": {"(+3/+2)": {"r²SCAN's_level_as_percent_of_HSE06's_gap": 4, "G₀W₀'s_level_above_its_valence_band_eV": 0.07, "as_percent_of_its_gap": 1, "steps": [{"from_charge": 3, "to_charge": 2, "G₀W₀'s_level_with_the_atoms_held_eV": 0.46, "r²SCAN's_relaxation_energy_in_the_first_supercell_eV": 0.29, "change_in_a_larger_supercell_eV": -0.11}]}, "(+2/+1)": {"r²SCAN's_level_as_percent_of_HSE06's_gap": 6, "G₀W₀'s_level_above_its_valence_band_eV": 0.06, "as_percent_of_its_gap": 1, "steps": [{"from_charge": 1, "to_charge": 2, "G₀W₀'s_level_with_the_atoms_held_eV": -0.28, "r²SCAN's_relaxation_energy_in_the_first_supercell_eV": 0.06, "change_in_a_larger_supercell_eV": 0.27}]}, "(+1/−1)": {"r²SCAN's_level_as_percent_of_HSE06's_gap": 86, "G₀W₀'s_level_above_its_valence_band_eV": 4.82, "as_percent_of_its_gap": 81, "steps": [{"from_charge": 1, "to_charge": 0, "G₀W₀'s_level_with_the_atoms_held_eV": 5.69, "r²SCAN's_relaxation_energy_in_the_first_supercell_eV": 0.88, "change_in_a_larger_supercell_eV": 0.11}, {"from_charge": -1, "to_charge": 0, "G₀W₀'s_level_with_the_atoms_held_eV": 3.65, "r²SCAN's_relaxation_energy_in_the_first_supercell_eV": 0.84, "change_in_a_larger_supercell_eV": 0.22}]}}}}, "HSE06": {"method": {"name": "HSE06 supercell at one k-point, with the atoms relaxed from where r²SCAN left them after a search in PBEsol, and also from where the other hybrid did, and corrected for its size, with r²SCAN's changes of energy in a larger supercell of 128 atoms", "program": "Our DFT code, after the semilocal runs in VASP 6.6.1, with our own scripts for the search, the relaxations and the size correction", "known_error": "As it's run here, against 9 measured levels of interstitials (all in Si or Ge), this method was 0.13 eV off on average, or 12% of the gap (28% at worst), where guessing mid-gap is 26% off. Any that it didn't find in the gap (2) count as at its edge. That missed our pass mark, since it lacked over a fifth of the levels. It gave no value for 1 more. As it's run here, against 33 measured levels of 4d and 5d metals on a site (21 in Si or Ge), this method was 0.12 eV off on average, or 10% of the gap (32% at worst), and mostly too high, where guessing mid-gap is 26% off. Any that it didn't find in the gap (6) count as at its edge. That passed our mark. The tests of the method as it's run here weren't blind: the calculation, and our rules for which values count, were refined after results on those cases had been seen, though nothing was fitted to them."}, "values": {"host_band_gap_eV": 5.35, "stable_charges": [2, 1, -1], "transition_levels": [{"charges": "+2/+1", "above_valence_band_eV": 0.06, "below_conduction_band_eV": 5.29}, {"charges": "+1/-1", "above_valence_band_eV": 4.55, "below_conduction_band_eV": 0.8}]}}, "DD-RSH-CAM": {"method": {"name": "DD-RSH-CAM supercell at one k-point, with the atoms relaxed from where r²SCAN left them after a search in PBEsol, and also from where the other hybrid did, and corrected for its size, with r²SCAN's changes of energy in a larger supercell of 128 atoms", "program": "Our DFT code, after the semilocal runs in VASP 6.6.1, with our own scripts for the search, the relaxations and the size correction", "known_error": "As it's run here, against 9 measured levels of interstitials (all in Si or Ge), this method was 0.23 eV off on average, or 20% of the gap (54% at worst), and mostly too high, where guessing mid-gap is 26% off. Any that it didn't find in the gap (2) count as at its edge. That missed our pass mark, since it lacked over a fifth of the levels. It gave no value for 1 more. As it's run here, against 31 measured levels of 4d and 5d metals on a site (21 in Si or Ge), this method was 0.17 eV off on average, or 13% of the gap (32% at worst), and mostly too high, where guessing mid-gap is 25% off. Any that it didn't find in the gap (6) count as at its edge. That passed our mark. It gave no value for 2 more. The tests of the method as it's run here weren't blind: the calculation, and our rules for which values count, were refined after results on those cases had been seen, though nothing was fitted to them."}, "values": {"host_band_gap_eV": 6.0, "stable_charges": [3, 2, 1, -1, -2], "transition_levels": [{"charges": "+3/+2", "above_valence_band_eV": 0.33, "below_conduction_band_eV": 5.68}, {"charges": "+2/+1", "above_valence_band_eV": 0.42, "below_conduction_band_eV": 5.58}, {"charges": "+1/-1", "above_valence_band_eV": 5.14, "below_conduction_band_eV": 0.87}, {"charges": "-1/-2", "above_valence_band_eV": 5.97, "below_conduction_band_eV": 0.03}]}}}, "formation_energy_from_the_elements_in_mid_gap": {"about": "The guest comes from its element at 0 K, and any atom that it replaces returns to its own, so no compound limits their chemical potentials. The Fermi level is in the middle of HSE06's gap, and each method has its own lowest charge there. The elements have r²SCAN's structures and magnetic orders in each method, but for weak moments and moves worth under 0.05 eV, and any change that r²SCAN found in a larger supercell is added in each. Unless it's noted otherwise, the r²SCAN and rev-vdW-DF2 values are VASP's, shifted by our DFT code's difference from it on single points in r²SCAN. The HSE06 value comes from the same code and supercells as its levels, with no dispersion forces. The rev-vdW-DF2 value comes from single points in VASP on r²SCAN's structures and spins, at each charge within 0.5 eV of the lowest in r²SCAN. HSE06's and rev-vdW-DF2's formation energies haven't been checked against measurements.", "r²SCAN": {"program": "VASP, shifted towards our DFT code", "charge": 1, "energy_eV": 5.84}, "HSE06": {"program": "our DFT code", "charge": 1, "energy_eV": 5.75, "by_charge_with_fermi_level_at_valence_band_top_eV": {"+2": 3.02, "+1": 3.08, "−1": 12.17}}, "rev-vdW-DF2": {"program": "VASP, shifted towards our DFT code", "charge": 1, "energy_eV": 5.91}, "agreement": {"on_the_sign": "they agree", "spread_eV": 0.16, "spread_as_percent_of_the_mean_size": 3}}, "explaining_quantities": {"about": "These are for the first supercell, and the charges that came out stable, except those whose energy is only an estimate. Each functional relaxes from the last one's structure, and stops once it's predicted to gain under 8 meV more (16 in r²SCAN, after its first step), so distances may be a few hundredths of an Å off its own minimum, or still the last one's. One k-point can split bonds that should be equal, by as much as 6% for a soft centre in a narrow gap, and so a splitting of that size doesn't show a real distortion. A guest's move off its site may be false too. Orbitals are Kohn–Sham ones at the supercell's one k-point, which misses the band edges, and count from that functional's own valence-band top with no correction for the cell's charge, so they aren't transition levels. The nearest atoms needn't all be bonded.", "host_band_edges_on_r²SCAN's_structure_with_the_mean_potentials_aligned": {"r²SCAN": {"valence_band_top_eV": 0.0, "conduction_band_bottom_eV": 4.67}, "HSE06": {"valence_band_top_eV": -0.62, "conduction_band_bottom_eV": 4.72}}, "host_static_permittivity_in_r²SCAN_principal_values": [8.4, 8.5, 10.1], "r²SCAN": {"moments_and_shares": "within VASP's atomic spheres", "by_charge": {"+3": {"nearest_atoms_Å": {"N": [1.98, 2.06, 2.44], "Al": [2.44]}, "largest_move_of_a_host_atom_Å": 1.77, "the_cell's_moment_μB": 0, "highest_filled_orbital": {"eV": -0.11, "percent_on_the_guest": 5}, "lowest_empty_orbital": {"eV": 0.58, "percent_on_the_guest": 33}}, "+2": {"nearest_atoms_Å": {"N": [1.99, 2.09, 2.5], "Al": [2.4]}, "largest_move_of_a_host_atom_Å": 1.72, "the_cell's_moment_μB": 1, "moment_on_the_guest_μB": 0.25, "highest_filled_orbital": {"eV": 0.36, "percent_on_the_guest": 34}, "lowest_empty_orbital": {"eV": 0.88, "percent_on_the_guest": 37}}, "+1": {"nearest_atoms_Å": {"N": [2.04, 2.3, 2.32], "Al": [2.25, 2.51, 2.52]}, "largest_move_of_a_host_atom_Å": 1.13, "the_cell's_moment_μB": 0, "highest_filled_orbital": {"eV": 0.17, "percent_on_the_guest": 22}, "lowest_empty_orbital": {"eV": 4.71, "percent_on_the_guest": 24}}, "-1": {"nearest_atoms_Å": {"N": [2.13, 2.3], "Al": [2.2, 2.49, 2.65]}, "largest_move_of_a_host_atom_Å": 1.29, "the_cell's_moment_μB": 0, "highest_filled_orbital": {"eV": 2.99, "percent_on_the_guest": 31}, "lowest_empty_orbital": {"eV": 4.73, "percent_on_the_guest": 12}}}}, "HSE06": {"moments_and_shares": "Hirshfeld's and Voronoi's, in our DFT code", "by_charge": {"+2": {"nearest_atoms_Å": {"N": [1.97, 2.09, 2.5], "Al": [2.4]}, "largest_move_of_a_host_atom_Å": 1.72, "the_cell's_moment_μB": 1, "moment_on_the_guest_μB": 0.27, "highest_filled_orbital": {"eV": 0.33, "percent_on_the_guest": 22}, "lowest_empty_orbital": {"eV": 1.66, "percent_on_the_guest": 27}}, "+1": {"nearest_atoms_Å": {"N": [2.04, 2.3, 2.31], "Al": [2.27, 2.52, 2.52]}, "largest_move_of_a_host_atom_Å": 1.13, "the_cell's_moment_μB": 0, "highest_filled_orbital": {"eV": 0.14, "percent_on_the_guest": 15}, "lowest_empty_orbital": {"eV": 5.58, "percent_on_the_guest": 15}}, "-1": {"nearest_atoms_Å": {"N": [2.12, 2.28], "Al": [2.22, 2.48]}, "largest_move_of_a_host_atom_Å": 1.29, "the_cell's_moment_μB": 0, "highest_filled_orbital": {"eV": 3.24, "percent_on_the_guest": 23}, "lowest_empty_orbital": {"eV": 5.56, "percent_on_the_guest": 14}}}}, "DD-RSH-CAM": {"moments_and_shares": "Hirshfeld's and Voronoi's, in our DFT code", "by_charge": {"+3": {"nearest_atoms_Å": {"N": [2.05, 2.13, 2.37, 2.53], "Al": [2.43]}, "largest_move_of_a_host_atom_Å": 1.84, "the_cell's_moment_μB": 0, "highest_filled_orbital": {"eV": -0.09, "percent_on_the_guest": 9}, "lowest_empty_orbital": {"eV": 2.27, "percent_on_the_guest": 20}}, "+2": {"nearest_atoms_Å": {"N": [1.99, 2.12, 2.49], "Al": [2.4]}, "largest_move_of_a_host_atom_Å": 1.71, "the_cell's_moment_μB": 1, "moment_on_the_guest_μB": 0.22, "highest_filled_orbital": {"eV": 0.24, "percent_on_the_guest": 20}, "lowest_empty_orbital": {"eV": 2.63, "percent_on_the_guest": 24}}, "+1": {"nearest_atoms_Å": {"N": [2.05, 2.3, 2.31], "Al": [2.27, 2.52, 2.52]}, "largest_move_of_a_host_atom_Å": 1.13, "the_cell's_moment_μB": 0, "highest_filled_orbital": {"eV": 0.12}, "lowest_empty_orbital": {"eV": 6.44}}, "-1": {"nearest_atoms_Å": {"N": [2.13, 2.3], "Al": [2.22, 2.47]}, "largest_move_of_a_host_atom_Å": 1.28, "the_cell's_moment_μB": 0, "highest_filled_orbital": {"eV": 3.48, "percent_on_the_guest": 23}, "lowest_empty_orbital": {"eV": 6.49, "percent_on_the_guest": 16}}, "-2": {"nearest_atoms_Å": {"N": [2.18, 2.49], "Al": [2.2, 2.43]}, "largest_move_of_a_host_atom_Å": 1.2, "the_cell's_moment_μB": 1, "moment_on_the_guest_μB": 0.21, "highest_filled_orbital": {"eV": 4.37, "percent_on_the_guest": 23}, "lowest_empty_orbital": {"eV": 6.33, "percent_on_the_guest": 20}}}}}, "structure": {"host": {"relaxed_in": "r²SCAN", "relaxed_by": "our DFT code", "cell": {"a": 10.037, "b": 6.322, "c": 7.426, "beta": 132.42}, "sites": [["Sc", "2a", 0, 0, 0], ["Al", "2a", 0.0914, 0, 0.6677], ["Al", "2a", 0.5068, 0, 0.0055], ["Al", "2a", 0.5827, 0, 0.6645], ["Al", "4b", 0.2545, 0.253, 0.5017], ["Al", "4b", 0.3413, 0.2476, 0.1728], ["N", "2a", 0.2063, 0, 1.0004], ["N", "2a", 0.2828, 0, 0.6684], ["N", "2a", 0.7005, 0, 0.0034], ["N", "2a", 0.7621, 0, 0.6476], ["N", "4b", 0.0329, 0.2643, 0.1804], ["N", "4b", 0.4455, 0.2523, 0.5034]], "starting_structure": "an ordered model of a disordered alloy, made by putting other elements into a structure from the Materials Project or the Crystallography Open Database and relaxing it with the learned potential PET-OMat"}, "defect_in_r²SCAN": {"supercell_vectors_Å": [[-5.012, 6.322, 5.48], [5.012, 6.322, -5.48], [-5.026, 6.322, -5.484]], "the_16_nearest_atoms_from_the_guest_by_charge_Å": {"+3": [["N", -0.28, 1.41, -1.35], ["N", -0.17, -0.68, 1.93], ["N", 0.08, -2.24, -0.97], ["Al", 1.31, -1.98, 0.59], ["N", 2.46, -0.7, -0.05], ["N", -2.58, -0.4, -0.06], ["Al", -2.22, 1.13, -1.13], ["Al", 0.48, 2.72, -0.14], ["Al", -2.1, -0.57, 1.77], ["Al", 0.52, 1.01, 2.66], ["N", -0.14, 2.53, 1.66], ["Sc", -2.02, -2.11, -1.06], ["Al", 0.45, 1.06, -3.03], ["Sc", 2.94, 1.01, -1.07], ["N", 2.34, 2.66, -0.06], ["Al", 3.09, -0.5, 1.73]], "+2": [["N", -0.41, -1.86, -0.57], ["N", -0.1, 2.07, -0.3], ["Al", 1.12, 1.58, 1.42], ["N", 2.37, 0.42, 0.68], ["N", -0.2, 0.37, 2.49], ["Al", 0.32, -1.44, -2.28], ["Al", -2.29, -1.44, -0.34], ["N", -2.73, 0.11, 0.64], ["Al", 0.41, 1.88, -2.15], ["Sc", -2.2, 1.84, -0.33], ["N", -0.25, 0.25, -3.0], ["Sc", 2.8, -1.33, -0.32], ["Al", 0.35, -3.05, 0.61], ["Al", -2.11, 0.24, 2.41], ["N", 2.2, -1.34, -2.27], ["Al", 2.98, 1.84, -0.4]], "+1": [["N", 1.81, -0.01, -0.95], ["Al", -2.02, -0.01, -1.0], ["N", -1.75, 1.5, 0.12], ["N", -1.74, -1.52, 0.12], ["Al", 1.87, 1.67, 0.05], ["Al", 1.87, -1.69, 0.05], ["N", 1.02, 1.56, 1.81], ["N", 1.02, -1.58, 1.81], ["Al", -0.97, 1.58, 1.87], ["Al", -0.97, -1.6, 1.87], ["N", -1.55, -0.01, 2.65], ["Al", 1.65, -0.01, 2.75], ["N", -1.64, -0.01, -2.82], ["Al", 1.71, -0.01, -2.82], ["Sc", -0.92, 3.07, -0.89], ["Sc", -0.92, -3.09, -0.89]], "-1": [["N", 2.04, -0.42, 0.44], ["Al", -1.84, -0.11, 1.2], ["N", -1.42, -0.38, -1.77], ["Al", 1.97, -0.38, -1.48], ["Al", 1.86, 1.22, 1.44], ["Al", -0.77, 1.27, -2.27], ["Sc", -0.78, 2.58, 0.58], ["N", 1.2, 1.25, -2.25], ["N", -1.63, -1.87, 1.7], ["Al", -0.74, -1.97, -2.32], ["Al", 1.97, -1.95, 1.49], ["N", -1.92, 1.55, 1.95], ["N", 1.36, 2.8, 0.53], ["N", 1.21, -1.96, -2.27], ["N", -1.42, 2.8, -1.37], ["Sc", -0.78, -3.32, 0.54]]}}}, "notes": {"on all the methods": ["Charges from +5 to −3 were calculated, in a supercell of 64 atoms whose images lie 9.8 Å apart. There, at one mean-value k-point, away from Γ, VASP relaxed 312 defect structures with PBEsol, and then, with r²SCAN, the best at each charge that the defect held. A relaxation stops, often at its first step in the second functional, once it is predicted to gain under 4 meV more in the first or 8 meV in the second (16 after its first step), and that gain is counted. One that runs out of steps may have up to 50 meV left. The size correction (after Kumagai and Oba) uses a static permittivity of 8.4 to 10.1 by axis. Of the structures in PBEsol, 168 began from random places, at charges of +4, +3, +2, +1, 0, −1 and −2, and one of these came to no usable end. An earlier best structure at each such charge was also relaxed further in PBEsol, towards a tolerance of 0.2 meV. Where PBEsol left other forms near the best there, the lowest few were relaxed in r²SCAN too. Last, 13 in PBEsol began from the best structure of a nearby charge. That stage, with its finds carried to nearby charges, lowered the first supercell's own state by 0.23 eV at −1. Since the first supercell's size can decide between close structures, ten more of them, at charges of +3, +2, +1, 0, −1 and −2, were relaxed in r²SCAN in a larger one too. So were three that came of relaxing a winner's structure at a nearby charge in the first supercell, at charges of +3, +2 and +1. For the charge +3 such a structure lies 0.14 eV (3% of HSE06's gap) below the earlier choice there, and about level with it in the first supercell. It takes that one's place in both cells. For the charge +2 such a structure lies 0.23 eV (4% of HSE06's gap) below the earlier choice there, and 0.32 eV above it in the first supercell. It takes that one's place in both cells. A structure that was replaced didn't go on to the hybrids, in which it could be the lower. Afterwards the best structure was relaxed again in r²SCAN with another net moment: 0 μB at −3. Such starting structures were picked by the spins that a hybrid or a second code had found in a first pass, by close d orbitals, or by the next charge's new spin. That gave a lower state, in the first supercell by 0.08 eV at −3 (from 2 to 0 μB).", "Only its likeliest places and some random ones were calculated, so a lower one may have been missed.", "A guest that takes a host atom's site, and leaves that atom between the others, can count as this defect too, but the search often misses such forms. The values aren't compared with those of the two as separate defects, which may cost less.", "At a charge of −1 and −2 the larger supercell changed the energy by far more than is usual, so the two cells may have relaxed to different structures, and the energies and levels there are less sure.", "Only the nearest neighbours are listed, so longer bonds may be left out.", "Every value leaves out spin–orbit coupling, which in r²SCAN hardly changes the host's gap.", "The host was relaxed with its symmetry kept. On a coarser k-mesh that both codes took, VASP's gap with the supercell's PAW files differs from our DFT code's in HSE06 by −0.011 eV (−0.2%), and in DD-RSH-CAM by −0.051 eV (−0.8%). The conduction-band bottom is set by our DFT code's gap, so depths below it from VASP's cells would change by as much against VASP's own.", "DD-RSH-CAM's share of exact exchange comes from the electronic permittivity in r²SCAN, and wasn't made self-consistent. Fitted to the screening in the random-phase approximation on r²SCAN's bands, its inverse range is 1.42 Å⁻¹.", "The search can still miss a lower structure. In 91 settled defects of a random sample, twelve further random starting structures at each charge that they held lowered the least energy at some Fermi level by over 0.1 eV in 11, in r²SCAN's first supercell. The median of those falls was 0.4 eV (17% of the gap), and the largest 1.9 eV. Counting unstable charges too, 27 of 424 states fell by over 0.1 eV. This record's search had one more round than was tested there, and how often that still misses a structure wasn't measured.", "At a charge of −1, the search's last stage replaced its earlier state, for a gain of under 0.5 eV. That earlier state could still be the lower in a larger supercell or a hybrid.", "To scale any error here, 0.1 eV is 1.9% of this crystal's gap in HSE06. The tests and other runs of ours that the methods' notes cite mostly used earlier builds of the programs."], "on r²SCAN": ["Aligned by the mean electrostatic potential, HSE06's valence-band top lies 0.62 eV below r²SCAN's, and its conduction-band bottom 0.05 eV above r²SCAN's, whose gap is 4.67 eV with the supercell's settings. Unless it is said below, a deep level stays put while those edges move, so its depth changes by that edge's shift.", "With r²SCAN, VASP also relaxed the states that are stable or nearly so in a larger supercell, of 128 atoms whose images lie 11.9 Å apart, and corrected them likewise. That changed their energies by +0.19 eV at +4, +0.16 eV at +3, +0.05 eV at +2, +0.32 eV at +1, +0.43 eV at 0, +0.65 eV at −1 and +0.84 eV at −2. The results include those changes, while the structures are the first cell's. Any other charge takes the change of the nearest one that was repeated, or of that one's earlier structure where the larger cell chose another. Counting from the valence-band top, and with the structures that the larger cell chose, the first cell alone gave (+3/+1) at 0.18 eV; (+1/−1) at 4.41 eV; (−1/−2) at 5.30 eV. A still larger cell might move (+3/+2), (+2/+1), (+1/−1) and the formation energy by up to as much again, either way.", "The level (+1/−1) takes more than one electron at once, but there the charge 0 lies 0.05 eV higher, so near that a negative U isn't shown.", "At a charge of +1, it has 3 N at 2.04 to 2.32 Å and 1 Al at 2.25 Å, and one Al atom has moved 1.1 Å away from it. At a charge of +2, with one unpaired electron and 54% of the atoms' spin on one Ag and one N, it has 2 N at 1.99 to 2.09 Å and 1 Al at 2.40 Å, and one Al atom has moved 1.7 Å away from it. At a charge of +3, it has 2 N at 1.98 to 2.06 Å, and one Al atom has moved 1.8 Å away from it. At a charge of −1, it has 2 N at 2.13 to 2.30 Å and 2 Al at 2.20 to 2.49 Å, and one Al atom has moved 1.3 Å away from it.", "At a charge of −1 the defect can capture a hole from the valence-band top, which frees 4.52 eV. The atoms then move, by 6.1 amu^½ Å in mass-weighted distance, and give 0.86 eV to phonons, so the emission peaks at 3.66 eV. That relaxation includes its change of +0.02 eV from the first supercell to the larger one in r²SCAN, since that cell changed the two charges' energies unequally. Of the first supercell's 0.84 eV, 0.23 eV is the correction for the cell's size, mostly for the ions' polarisation beyond it. The motion and its forces are only those within the cell. By the forces that set off that motion, the phonons' mean energy is 64 meV. That makes the band 0.55 eV wide at half its height in the cold, and 0.60 eV at 300 K. The two states' parabolas cross 3.9 eV up, which is the classical barrier to capture without light. Any error in HSE06's gap passes into these energies. This capture is at the level (0/−1), 4.52 eV above the valence-band top and 0.83 eV below the conduction-band bottom. That isn't among the levels above, since the state at a charge of 0 misses being stable by 0.05 eV where it comes nearest. In that state, with one unpaired electron and 59% of the atoms' spin on one Ag, one Sc and one N, it has 2 N at 2.04 to 2.34 Å and 2 Al at 2.24 to 2.42 Å, and one Al atom has moved 1.1 Å away from it. Stiff modes rule the phonons' mean energy, and far softer ones the atoms' motion, so that Huang–Rhys factor can't be trusted. This isn't the light of a transition within Ag's own d or f shells, which wasn't calculated. The hole is taken from its band's edge, though by this method it first traps itself in this crystal, by 0.40 eV, which would lower the zero-phonon line by as much. In our tests of an earlier version of this method in GaN, emission peaks were 0.15 to 0.9 eV too low, or 4 to 26% of its gap.", "At a charge of −3 at least one starting structure didn't settle, or moved atoms too far out for this cell, and is left out. Where Ag has a partly filled d or f shell, its levels are less sure, since r²SCAN misplaces such a shell. That near the valence-band top, and at so high a charge, (+3/+2) may not lie in the gap at all, given the error of the correction for the cell's size.", "With the Fermi level at the valence-band top, the formation energy is 3.77 eV at a charge of +5. By these runs that charge is never stable, and in a larger cell the defect may not keep it.", "At a charge of +4, where it isn't stable, the last carriers may be the band's own, which only so small a cell holds near the defect. The size correction reaches 4.5 eV in the first supercell, so the energy at a charge of +4 and +3 is less sure. The level (+3/+2) lies inside r²SCAN's own valence band, and would leave the gap if it moved with that edge to HSE06's. The level (+2/+1) lies inside r²SCAN's own valence band, and would leave the gap if it moved with that edge to HSE06's. By this method, the last hole at a charge of +3 and +2 is bound hardly more deeply, if at all, than one that traps itself in the perfect crystal, which gains 0.40 eV with its self-interaction avoided. So it may belong or pass to the host, and those charges may not be stable. The charge +2 is stable by only 0.07 eV, which is within this method's error, so it may not be stable at all. HSE06 often makes so wide a gap too narrow, by a few tenths of an eV or, in the widest, by over 2 eV, so levels may lie further from one edge or both than is given, and one just inside the true gap may be missed. The edges' error also passes into the formation energies of charged states, and of those with a shallow or localised carrier.", "The chemical potentials rest on energies at 0 K in r²SCAN, by our DFT code, of the elements, the host and any competing phases, each relaxed within its symmetry and searched for lower magnetic states in small cells. Those phases were picked from lists of known and predicted crystals by earlier calculations and learned potentials' estimates, so one may have been missed. Unmeasured cells that seem to be only the host with a little of the guest weren't counted."], "on HSE06": ["Our DFT code then relaxed the perfect cell and 13 of the defect's structures in HSE06, on the same lattice. The perfect cell's atoms moved by up to 0.01 Å, which gained 0.01 eV, and the defect's structures were given the same moves beforehand. The valence-band top and the gap of 5.35 eV are HSE06's by our DFT code for the crystal's own cell, whose atoms were relaxed likewise, but on a k-mesh and with its symmetry kept. That hardly changed the gap.", "At each structure's end our DFT code searched for a lower electronic state, with the net spin free. The atoms were held in that search, so it can miss a state that is lower only once they have moved. For the states that count it found none more than 0.03 eV lower.", "At a charge of +3 the defect was also relaxed from the structure and spin that it has in DD-RSH-CAM, which gave no clearly lower state that it holds tightly. At a charge of −2 the defect was also relaxed from the structure and spin that it has in DD-RSH-CAM, which gave the state that counts, whose gain on relaxing is from there. At a charge of −3 the defect was also relaxed from the structure and spin that it has in DD-RSH-CAM, which gave no clearly lower state that it holds tightly.", "With r²SCAN, VASP also relaxed the states that are stable or nearly so in a larger supercell, of 128 atoms whose images lie 11.9 Å apart, and corrected them likewise. That changed their energies by +0.19 eV at +4, +0.16 eV at +3, +0.05 eV at +2, +0.32 eV at +1, +0.43 eV at 0, +0.65 eV at −1 and +0.84 eV at −2. HSE06 wasn't run in that cell, and its energies at those charges are given the same changes. A still larger cell might move a level by up to as much again, either way. Any other charge takes the change of the nearest one that was repeated, or of that one's earlier structure where the larger cell chose another.", "As the Fermi level rises through the gap, the defect's charge goes from +2 to +1, then −1. (+2/+1) lies 0.06 eV above the valence-band top and 5.29 eV below the conduction-band bottom. (+1/−1) lies 4.55 eV above the valence-band top and 0.80 eV below the conduction-band bottom. It takes more than one electron at once (negative U), and there the charge 0 lies 0.13 eV higher.", "Counting from the valence-band top, the study from r²SCAN's energies, in the same gap, has (+3/+2) at 0.20 eV; (+2/+1) at 0.33 eV; (+1/−1) at 4.57 eV.", "At a charge of +1, it has 3 N at 2.04 to 2.31 Å and 1 Al at 2.27 Å, and one Al atom has moved 1.1 Å away from it. At a charge of +2, with one unpaired electron and 54% of the atoms' spin on one N and one Ag, it has 2 N at 1.97 to 2.09 Å and 1 Al at 2.40 Å, and one Al atom has moved 1.7 Å away from it. At a charge of −1, it has 2 N at 2.12 to 2.28 Å and 2 Al at 2.22 to 2.48 Å, and one Al atom has moved 1.3 Å away from it.", "At a charge of +3 it can rearrange, but the best such structure that was found misses being stable by 0.17 eV where it comes nearest: it has 2 N at 1.95 to 2.03 Å, and one Al atom has moved 1.8 Å away from it.", "The defect's own relaxation in HSE06 gained 0.08 eV at +5, 0.03 eV at +4, 0.02 eV at +3, 0.02 eV at +2, 0.01 eV at +1, 0.01 eV at 0, 0.02 eV at −1, 0.01 eV at −2 and 0.03 eV at −3.", "The following capture's numbers are only for information, and aren't settled, since one of its two states isn't counted as stable. At a charge of −1 the defect can capture a hole from the valence-band top, which frees 4.42 eV. The atoms then move, by 6.1 amu^½ Å in mass-weighted distance, and give 0.85 eV to phonons, so the emission peaks at 3.57 eV. That relaxation includes its change of +0.02 eV from the first supercell to the larger one in r²SCAN, since that cell changed the two charges' energies unequally. Of the first supercell's 0.83 eV, 0.23 eV is the correction for the cell's size, mostly for the ions' polarisation beyond it. The motion and its forces are only those within the cell. By the forces that set off that motion, the phonons' mean energy is 65 meV, and so the Huang–Rhys factor is 13. That makes the band 0.55 eV wide at half its height in the cold, and 0.60 eV at 300 K. The two states' parabolas cross 3.8 eV up, which is the classical barrier to capture without light. Any error in HSE06's gap passes into these energies. This capture is at the level (0/−1), 4.42 eV above the valence-band top and 0.93 eV below the conduction-band bottom. That isn't among the levels above, since the state at a charge of 0 misses being stable by 0.13 eV where it comes nearest. In that state, with one unpaired electron and 48% of the atoms' spin on one Ag, one Sc and one N, it has 2 N at 2.04 to 2.33 Å and 2 Al at 2.25 to 2.42 Å, and one Al atom has moved 1.1 Å away from it.", "At a charge of −3 at least one starting structure didn't settle, or moved atoms too far out for this cell, and is left out. Where Ag has a partly filled d or f shell, its levels are less sure, since its starting structures and spins come from semilocal functionals, and a hybrid too can misplace such a shell. That near the valence-band top, and at so high a charge, (+2/+1) may not lie in the gap at all, given the error of the correction for the cell's size.", "In the study in r²SCAN, the last hole at a charge of +2 is bound hardly more deeply, if at all, than one that traps itself in the perfect crystal, which gains 0.40 eV with its self-interaction avoided. So it may belong or pass to the host, and that charge may not be stable. HSE06 often makes so wide a gap too narrow, by a few tenths of an eV or, in the widest, by over 2 eV, so levels may lie further from one edge or both than is given, and one just inside the true gap may be missed."], "on DD-RSH-CAM": ["Our DFT code then relaxed the perfect cell and 14 of the defect's structures in DD-RSH-CAM, on the same lattice. The perfect cell's atoms moved by up to 0.01 Å, which gained 0.01 eV, and the defect's structures were given the same moves beforehand. The valence-band top and the gap of 6.00 eV are DD-RSH-CAM's by our DFT code for the crystal's own cell, whose atoms were relaxed likewise, but on a k-mesh and with its symmetry kept. That hardly changed the gap. DD-RSH-CAM's share of exact exchange falls from 100% at short range to 22% at long range, which is the inverse of the crystal's electronic permittivity, and is half way between at 0.3 Å.", "At each structure's end our DFT code searched for a lower electronic state, with the net spin free. The atoms were held in that search, so it can miss a state that is lower only once they have moved. At a charge of +5 the state that counts is that search's, with opposed moments and no net spin, and lies 0.25 eV below the state with no net spin from which the search began, which is part of its gain on relaxing. At a charge of +3 the state that counts is that search's, with opposed moments and no net spin, and lies 0.13 eV below the state with no net spin from which the search began, which is part of its gain on relaxing.", "At a charge of +3 the defect was also relaxed from the structure and spin that it has in HSE06, which gave no clearly lower state that it holds tightly. At a charge of −2 the defect was also relaxed from the structure and spin that it has in HSE06, which gave no clearly lower state that it holds tightly. At a charge of −3 the defect was also relaxed from the structure and spin that it has in HSE06, which gave no clearly lower state that it holds tightly.", "With r²SCAN, VASP also relaxed the states that are stable or nearly so in a larger supercell, of 128 atoms whose images lie 11.9 Å apart, and corrected them likewise. That changed their energies by +0.19 eV at +4, +0.16 eV at +3, +0.05 eV at +2, +0.32 eV at +1, +0.43 eV at 0, +0.65 eV at −1 and +0.84 eV at −2. DD-RSH-CAM wasn't run in that cell, and its energies at those charges are given the same changes. A still larger cell might move a level by up to as much again, either way. Any other charge takes the change of the nearest one that was repeated, or of that one's earlier structure where the larger cell chose another.", "As the Fermi level rises through the gap, the defect's charge goes from +3 to +2, then +1, then −1, then −2. (+3/+2) lies 0.33 eV above the valence-band top and 5.68 eV below the conduction-band bottom. (+2/+1) lies 0.42 eV above the valence-band top and 5.58 eV below the conduction-band bottom. (+1/−1) lies 5.14 eV above the valence-band top and 0.87 eV below the conduction-band bottom. It takes more than one electron at once (negative U), and there the charge 0 lies 0.15 eV higher. (−1/−2) lies 5.97 eV above the valence-band top and 0.03 eV below the conduction-band bottom.", "Counting from the valence-band top, the study from r²SCAN's energies, in HSE06's gap of 5.3 eV, has (+3/+2) at 0.20 eV; (+2/+1) at 0.33 eV; (+1/−1) at 4.57 eV. That puts (+3/+2) 5.15 eV, (+2/+1) 5.02 eV and (+1/−1) 0.77 eV below HSE06's conduction-band bottom.", "At a charge of +1, it has 3 N at 2.05 to 2.31 Å and 1 Al at 2.27 Å, and one Al atom has moved 1.1 Å away from it. At a charge of +2, with one unpaired electron and 62% of the atoms' spin on one N and one Ag, it has 2 N at 1.99 to 2.12 Å and 1 Al at 2.40 Å, and one Al atom has moved 1.7 Å away from it. At a charge of +3, it has 3 N at 2.05 to 2.37 Å and 1 Al at 2.43 Å, and one Al atom has moved 1.8 Å away from it. At a charge of −1, it has 2 N at 2.13 to 2.30 Å and 2 Al at 2.22 to 2.47 Å, and one Al atom has moved 1.3 Å away from it. At a charge of −2, with one unpaired electron and 50% of the atoms' spin on one Ag and two Sc, it has 2 N at 2.18 to 2.49 Å and 2 Al at 2.20 to 2.43 Å, and one Al atom has moved 1.2 Å away from it.", "The defect's own relaxation in DD-RSH-CAM gained 0.38 eV at +5, 0.10 eV at +4, 0.16 eV at +3, 0.04 eV at +2, 0.02 eV at +1, 0.02 eV at 0, 0.04 eV at −1, 0.14 eV at −2 and 0.08 eV at −3.", "The following capture's numbers are only for information, and aren't settled, since one of its two states isn't counted as stable. At a charge of −1 the defect can capture a hole from the valence-band top, which frees 4.99 eV. The atoms then move, by 6.1 amu^½ Å in mass-weighted distance, and give 0.84 eV to phonons, so the emission peaks at 4.14 eV. That relaxation includes its change of +0.02 eV from the first supercell to the larger one in r²SCAN, since that cell changed the two charges' energies unequally. Of the first supercell's 0.82 eV, 0.23 eV is the correction for the cell's size, mostly for the ions' polarisation beyond it. The motion and its forces are only those within the cell. By the forces that set off that motion, the phonons' mean energy is 67 meV, and so the Huang–Rhys factor is 13. That makes the band 0.56 eV wide at half its height in the cold, and 0.61 eV at 300 K. The two states' parabolas cross 5.1 eV up, which is the classical barrier to capture without light. Any error in DD-RSH-CAM's gap passes into these energies. This capture is at the level (0/−1), 4.99 eV above the valence-band top and 1.01 eV below the conduction-band bottom. That isn't among the levels above, since the state at a charge of 0 misses being stable by 0.15 eV where it comes nearest. In that state, with one unpaired electron and 48% of the atoms' spin on one Ag, one Sc and one N, it has 2 N at 2.04 to 2.33 Å and 2 Al at 2.25 to 2.42 Å, and one Al atom has moved 1.1 Å away from it.", "At a charge of −3 at least one starting structure didn't settle, or moved atoms too far out for this cell, and is left out. Where Ag has a partly filled d or f shell, its levels are less sure, since its starting structures and spins come from semilocal functionals, and a hybrid too can misplace such a shell. That near the conduction-band bottom, and at so high a charge, (−1/−2) may not lie in the gap at all, given the error of the correction for the cell's size.", "The charge +2 is stable by only 0.04 eV, which is within this method's error, so it may not be stable at all. In the study in r²SCAN, the last hole at a charge of +3 and +2 is bound hardly more deeply, if at all, than one that traps itself in the perfect crystal, which gains 0.40 eV with its self-interaction avoided. So it may belong or pass to the host, and those charges may not be stable.", "The search can miss holes that are trapped on separate anions, and the hybrid was given a further start for them only where its notes say so, on one choice of atoms. So a state with several holes may lie lower than any here, by some tenths of an eV or more, which would move or add levels on the valence band's side."]}, "run_times": ["HSE06 single point, with a search for lower states, in our DFT code, 2 runs (64 to 65 atoms): 113 to 276 s each on 8 vCPUs (AMD EPYC).", "HSE06 relaxation, with a search for lower states, in our DFT code, 15 runs (64 to 65 atoms): 65 to 1,549 s each on 8 vCPUs (AMD EPYC, Intel Xeon).", "HSE06 band edges of the host in our DFT code (16 atoms): 15 s on 16 vCPUs (AMD EPYC).", "HSE06 relaxation of the host's own cell in our DFT code (16 atoms): 73 s on 8 vCPUs (Intel Xeon).", "HSE06 band edges of the host in our DFT code (16 atoms): 43 s on 8 vCPUs (AMD EPYC).", "DD-RSH-CAM single point, with a search for lower states, in our DFT code, 2 runs (64 to 65 atoms): 198 to 419 s each on 8 vCPUs (AMD EPYC, Intel Xeon).", "DD-RSH-CAM relaxation, with a search for lower states, in our DFT code, 16 runs (64 to 65 atoms): 95 to 2,614 s each on 8 vCPUs (AMD EPYC, Intel Xeon).", "DD-RSH-CAM band edges of the host in our DFT code (16 atoms): 23 s on 16 vCPUs (AMD EPYC).", "DD-RSH-CAM relaxation of the host's own cell in our DFT code (16 atoms): 127 s on 8 vCPUs (Intel Xeon).", "DD-RSH-CAM band edges of the host in our DFT code (16 atoms): 192 s on 8 vCPUs (Intel Xeon).", "HSE06 single point of a reference in our DFT code (1 atoms): 20 s on 8 vCPUs (AMD EPYC).", "r²SCAN single point, with a search for lower states, in our DFT code, 5 runs (64 to 65 atoms): 20 to 105 s each on 8 vCPUs (AMD EPYC, Intel Xeon).", "r²SCAN single point of a reference in our DFT code (1 atoms): 7 s on 8 vCPUs (AMD EPYC).", "G₀W₀ of the host in our DFT code (16 atoms): 19 s on 16 vCPUs (AMD EPYC).", "G₀W₀ of a doped supercell in our DFT code, 3 runs (65 atoms): 78 to 106 s each on 16 vCPUs (AMD EPYC, Intel Xeon)."]}